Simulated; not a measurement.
{"formula": "FrYbI3", "space_group": "Cmcm", "property": "Bader charges", "method": {"name": "r²SCAN+rVV10, with Bader's analysis of the density", "program": "our DFT code", "known_error": "In our tests on over 100 crystals, our DFT code's and VASP's mean charges of an element differed by 0.01 e in the median, and by about 0.3 e at most, in perchlorates, where our DFT code's match a calculation with all the electrons."}, "notes": ["A Bader charge is not an oxidation state: in a salt it's usually smaller, and in an alloy it also counts how the atoms share the space.", "Our own script averages the atoms' charges, and gives any maximum of the density on a bond between two like atoms of a non-metal or metalloid to those atoms.", "The values leave out spin–orbit coupling.", "The remaining notes are on the crystal's structure and ground state.", "Nearly all the compounds of Fr from which the hull is built are copies of like elements' compounds, so a missing competing phase is likelier than usual.", "r²SCAN binds trivalent Yb too weakly, by about 0.6 eV for each Yb atom beyond its usual error, and divalent YbCl₂ by 0.4, in our tests against measurement.", "r²SCAN puts ytterbium's filled 4f states too high, so the real gap may be much wider than r²SCAN's.", "The ground state's two gaps alone don't show whether spin–orbit coupling has inverted the bands.", "With spin–orbit coupling a gap in r²SCAN+rVV10 is usually too narrow, unless the bands are inverted, so it needn't be nearer the real one than the gap without."], "structure": {"cell": {"a": 4.572, "b": 15.621, "c": 12.155}, "sites": [["Fr", "4c", 0, 0.2524, 0.25], ["Yb", "4a", 0, 0, 0], ["I", "4c", 0, 0.9576, 0.25], ["I", "8f", 0, 0.3667, 0.5376]], "relaxed_in": "r²SCAN+rVV10", "starting_structure": "a guess, made by putting other elements into another crystal's structure, with its cell estimated from like compounds, by learned potentials and a fit to DFT's volumes"}, "values": {"mean_charges_e": {"Fr": 0.82, "Yb": 1.49, "I": -0.77}, "mean_basin_volumes_Å3": {"Fr": 43.3, "Yb": 18.3, "I": 51.8}}, "ground_state": {"method": "r²SCAN+rVV10", "program": "our DFT code", "energy_above_hull_meV_per_atom": 0, "magnetic_order": "none"}, "run_times": {"this_property": ["Our DFT code, r²SCAN+rVV10 single point with Bader charges (10 atoms, 96 k-points): 72 s on 4 vCPUs (Intel Xeon)."]}}